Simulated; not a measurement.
{"formula": "C12H12O4", "space_group": "C2/m", "property": "effective masses", "method": {"name": "r²SCAN+rVV10 without spin–orbit coupling or phonons, as the bare bands' conductivity masses, averaged over each edge's carriers at 300 K", "program": "The DFT code and BoltzTraP2 26.3.1"}, "notes": ["A carrier's mass is the harmonic mean over directions.", "The distance to the next band is the least at one k-point, among the states within 0.1 eV of the edge.", "Coordinates of k are in the reciprocal axes of the conventional cell.", "The remaining notes are on the crystal's structure and ground state.", "In a crystal of molecules, the gap in r²SCAN+rVV10 was typically 35 to 45% narrower than by G₀W₀ in our tests."], "values": {"electron_mass_mₑ": 5.0, "electron_masses_by_direction_mₑ": {"along b": 3.5, "along [101]": 4.8, "at 21° from c": 9.2}, "electron_density_of_states_mass_mₑ": 6.7, "effective_density_of_conduction_states_at_300_K_per_cm3": 4.4e+20, "conduction_bottom_at": "near k = (0, 0.37, 0.5)", "distance_to_the_next_conduction_band_eV": 0.32, "hole_mass_mₑ": 9.6, "hole_masses_by_direction_mₑ": {"at 22° from [101]": 6.1, "at 21° from [10−1]": 8.5, "along b": 34}, "hole_density_of_states_mass_mₑ": 11, "effective_density_of_valence_states_at_300_K_per_cm3": 9.7e+20, "valence_top_at": "Γ", "distance_to_the_next_valence_band_eV": 0.14}, "structure": {"cell": {"a": 13.571, "b": 6.129, "c": 5.785, "beta": 92.11}, "sites": [["C", "4i", 0.05, 0, 0.2099], ["C", "4i", 0.0985, 0, 0.9697], ["C", "4i", 0.2044, 0, 0.9219], ["C", "4i", 0.3172, 0, 0.6235], ["C", "8j", 0.0239, 0.18, 0.8792], ["H", "4i", 0.0904, 0, 0.3759], ["H", "4i", 0.3127, 0, 0.4358], ["H", "8j", 0.0466, 0.3233, 0.7841], ["H", "8j", 0.1453, 0.3546, 0.3097], ["O", "4i", 0.2167, 0, 0.6932], ["O", "4i", 0.2724, 0, 0.0646]], "relaxed_in": "r²SCAN+rVV10", "starting_structure": "a measured one from the Crystallography Open Database"}, "ground_state": {"method": "r²SCAN+rVV10", "program": "dft", "energy_above_hull_meV_per_atom": 392, "magnetic_order": "none"}, "notes_on_the_results": {"notes": ["The remaining notes are on the crystal's structure and ground state.", "Its volume ends 7% smaller than in the measured structure from which it began. The calculation leaves out thermal and zero-point expansion."], "on_the_method": {"known_error": "We have no test on crystals of molecules or on bands as narrow as its electrons' and holes', whose masses depend strongly on the functional, and whose real carriers often hop as small polarons."}}, "run_times": {"this_property": ["r²SCAN+rVV10 single point with band energies, 5 runs (28 atoms, 48 k-points): from 7 s (bands at 77 k-points) to 16 s (bands at 320 k-points) on 16 vCPUs (AMD EPYC), summing to 60 s.", "r²SCAN+rVV10 single point with band energies (28 atoms, 48 k-points, bands at 1 k-point): 8 s on 4 vCPUs (AMD EPYC).", "BoltzTraP2, band interpolation and Boltzmann transport (28 atoms, 5 bands, 395 irreducible k-points): 5 s on 4 vCPUs (AMD EPYC).", "Together these used 17 vCPU-minutes."]}}